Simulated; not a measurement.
{"material": "amorphous Al₀.₉Ta₀.₁O₁.₆ on monolayer MoS₂", "family": "amorphous insulators on monolayer channels", "design": {"channel": "MoS2", "host": "Al", "guest": "Ta", "share": 0.1, "nitrogen": 0}, "what": "one periodic stack of amorphous Al₀.₉Ta₀.₁O₁.₆ and monolayer MoS₂, with two interfaces", "formula": "Al45Mo12Ta5H8O84S24", "method": "A stack is periodic, with one perfect trigonal prismatic sheet of 12 formula units between the two faces of a film of the insulator. The film was melted and quenched alone by the learned potential PET-MAD, with every mass set to 25 u, and four hydrogens on each face, which extra anions balance (two H₂O in an oxide). Restraints kept it within 21 Å, the anions apart, and each hydrogen on an anion near its face. That potential, with D3's dispersion, laid the sheet on the film and set the stack's height. Then r²SCAN+rVV10 relaxed its atoms for up to about eight steps at Γ, and r²SCAN at one other k-point lined up the sheet and the film's middle by the potentials at their atoms. The insulator's edges are medians over 6 cells of the glass alone, which PET-MAD quenched and r²SCAN relaxed. They are from PBE0 with 1/ε∞ of exact exchange, in one snapshot of PET-MAD's zero-point and 300 K vibrations. The sheet is cut from the 2H crystal, as r²SCAN+rVV10 relaxes that. Its edges are the free sheet's in HSE06, each moved as spin–orbit coupling moves r²SCAN's. The code is our DFT code, but for the crystal, the spin–orbit shifts and the glass's ε∞, which are VASP's.", "check_against_measurements": {"summary": "This method failed its check, against 20 barriers for holes by photoemission on MoS₂ and WS₂ of one or more layers. A change of insulator was 1.31 eV off (root mean square), where 0.5 was allowed and predicting no change gives 1.28. The values were 1.0 eV off, and the worst, one each of TiO₂ and ZnO, 2.5 eV. Three changes of channel on silica were 0.95 eV off, against 0.57. Six conduction edges by internal photoemission were from 0.4 eV too low to 1.4 eV too high. These figures are from before hydrogen was tethered to the anions in the melt. The channel's gap, which the barrier for electrons subtracts, is unchecked, as are the density, the permittivity and the bonds.", "properties": {}}, "caveats": ["The barriers rest on the dipoles of the film's faces, which the potential and the assumed amount of hydrogen set, and the standard errors leave that out. The potential feels no long-range field, and nothing keeps a film unpolarised. So a stack's barriers are for the film's middle, between faces whose own can differ by 2 eV. An insulator that is grown on a sheet may meet it quite differently, and its screening of the sheet's gap isn't included.", "A stack has a gap if r²SCAN gives it over 0.3 eV at its one k-point. The others are averaged in, and the mean is unsound if they are the majority.", "By our own rule, a cell is partly crystallised if its cations' strongest Bragg peak is over half a perfect crystal's. Glassy ones have 0.15 to 0.4 of it, and some lie between.", "The hybrid's gaps of these glasses can miss those of real films by about 2 eV either way. Silica's is 9.9 eV against a measured 8.9 (Afanas'ev and Stesmans, 2000).", "The quick quench leaves defects in some films, such as molecules of water, or silicon with under four anions."], "against_photoemission": "This very pair wasn't compared. In the check's Al₂O₃ on monolayer MoS₂, the insulator's conduction edge over the channel's valence edge is 0.31 eV above one group's measured value, and the barrier for holes is 0.61 eV below one group's measured value. In the check's Al₂O₃ on multilayer MoS₂, the barrier for holes is within 0.1 eV of the median of 2 series of measurements (whose values span 0.0 eV). This design may miss by another amount.", "this_stack": {"electron_barrier_ev": 2.773, "hole_barrier_ev": 2.293, "r2scan_gap_at_one_k_point_ev": 2.091}, "mean_of_all_stacks": {"electron_barrier_ev": 2.095, "hole_barrier_ev": 2.972, "percent_with_a_gap": 100.0}, "partly_crystallised": false, "strongest_bragg_peak_of_the_cations": 0.169, "closest_pair_across_without_hydrogen": {"atoms": "S–O", "angstrom": 2.85}, "hydrogens_on_no_anion": 0, "oxygens_with_two_or_more_hydrogens": 1, "quench_ps": 14.4, "structure_from_learned_potential": {"lattice_angstrom": [[11.0, 0.0, 0.0], [-5.5, 9.526, 0.0], [0.0, 0.0, 25.598]], "sites_fractional": [["Mo", 0.1819, 0.6532, 0.0586], ["S", 0.8486, 0.3221, 0.9976], ["S", 0.8519, 0.3207, 0.1189], ["Mo", 0.3497, 0.9889, 0.0589], ["S", 0.0156, 0.6537, 0.9979], ["S", 0.0174, 0.6566, 0.1194], ["Mo", 0.1847, 0.1547, 0.0567], ["S", 0.8488, 0.8188, 0.9973], ["S", 0.8516, 0.8237, 0.1191], ["Mo", 0.3511, 0.4869, 0.058], ["S", 0.0168, 0.1537, 0.9958], ["S", 0.0167, 0.153, 0.1157], ["Mo", 0.5176, 0.8205, 0.0591], ["S", 0.1849, 0.4888, 0.997], ["S", 0.1839, 0.4856, 0.1178], ["Mo", 0.5161, 0.3219, 0.0597], ["S", 0.184, 0.9867, 0.997], ["S", 0.1824, 0.9891, 0.1186], ["Mo", 0.6837, 0.6553, 0.0596], ["S", 0.3532, 0.3226, 0.9972], ["S", 0.3476, 0.32, 0.1191], ["Mo", 0.85, 0.9862, 0.0571], ["S", 0.5179, 0.6546, 0.9984], ["S", 0.5156, 0.6537, 0.1198], ["Mo", 0.6834, 0.1547, 0.0586], ["S", 0.35, 0.8209, 0.9991], ["S", 0.3493, 0.821, 0.1194], ["Mo", 0.8502, 0.4886, 0.0594], ["S", 0.5167, 0.1569, 0.9986], ["S", 0.5168, 0.1547, 0.1198], ["Mo", 0.0162, 0.8215, 0.058], ["S", 0.683, 0.4884, 0.9992], ["S", 0.6839, 0.4888, 0.1208], ["Mo", 0.017, 0.3206, 0.0569], ["S", 0.6833, 0.9875, 0.998], ["S", 0.6854, 0.9886, 0.119], ["O", 0.828, 0.9438, 0.6655], ["O", 0.2937, 0.4345, 0.8642], ["O", 0.3492, 0.437, 0.65], ["O", 0.9163, 0.89, 0.4207], ["O", 0.1592, 0.8597, 0.456], ["Al", 0.8367, 0.5367, 0.638], ["O", 0.6912, 0.403, 0.4401], ["O", 0.0259, 0.8127, 0.3348], ["O", 0.5279, 0.6533, 0.6773], ["O", 0.6405, 0.1526, 0.3049], ["Al", 0.5797, 0.4725, 0.4518], ["Al", 0.1168, 0.9646, 0.8138], ["Al", 0.1547, 0.0141, 0.3136], ["Al", 0.4957, 0.8808, 0.5475], ["Al", 0.9001, 0.0394, 0.8109], ["Ta", 0.4333, 0.4726, 0.7235], ["O", 0.2087, 0.7625, 0.6397], ["Al", 0.8759, 0.7966, 0.2996], ["O", 0.2135, 0.2058, 0.2982], ["Al", 0.6544, 0.8319, 0.6696], ["O", 0.4419, 0.219, 0.3659], ["O", 0.7258, 0.1977, 0.7465], ["Al", 0.1049, 0.9307, 0.5741], ["O", 0.1024, 0.5959, 0.514], ["O", 0.7164, 0.1334, 0.6332], ["O", 0.8686, 0.3941, 0.3555], ["Al", 0.8655, 0.4607, 0.417], ["Al", 0.6081, 0.2352, 0.4717], ["Al", 0.0227, 0.0772, 0.4168], ["O", 0.9835, 0.9812, 0.286], ["Al", 0.3239, 0.9724, 0.4854], ["Al", 0.2827, 0.2581, 0.6346], ["Al", 0.3196, 0.1982, 0.419], ["O", 0.7211, 0.366, 0.6677], ["O", 0.0618, 0.5142, 0.214], ["O", 0.4547, 0.2567, 0.6129], ["O", 0.0342, 0.7555, 0.5568], ["O", 0.5153, 0.7017, 0.2537], ["O", 0.3918, 0.3937, 0.4346], ["Al", 0.2926, 0.8255, 0.8038], ["Al", 0.4072, 0.5964, 0.8405], ["O", 0.467, 0.7116, 0.3655], ["Al", 0.3685, 0.3697, 0.2839], ["Al", 0.0354, 0.828, 0.4034], ["O", 0.5138, 0.384, 0.513], ["O", 0.5668, 0.7383, 0.8744], ["O", 0.4742, 0.9965, 0.5885], ["O", 0.9806, 0.1616, 0.3662], ["O", 0.4542, 0.4942, 0.3346], ["Al", 0.3667, 0.0598, 0.6104], ["Al", 0.9484, 0.1111, 0.6842], ["O", 0.5102, 0.9732, 0.8989], ["O", 0.92, 0.1105, 0.4682], ["Al", 0.5989, 0.3721, 0.5694], ["O", 0.5095, 0.3888, 0.2474], ["O", 0.2132, 0.1518, 0.8076], ["O", 0.665, 0.2628, 0.5402], ["Al", 0.5277, 0.2734, 0.6866], ["O", 0.2425, 0.2614, 0.5651], ["O", 0.4317, 0.8947, 0.4831], ["Al", 0.1476, 0.6496, 0.5839], ["O", 0.6492, 0.6428, 0.4414], ["O", 0.1938, 0.5121, 0.6096], ["O", 0.9396, 0.6841, 0.6792], ["O", 0.3244, 0.6265, 0.4418], ["Al", 0.7471, 0.1684, 0.5665], ["Al", 0.0409, 0.705, 0.4927], ["O", 0.9998, 0.419, 0.4344], ["O", 0.9547, 0.2817, 0.6741], ["Al", 0.027, 0.1603, 0.2962], ["O", 0.4258, 0.9345, 0.3813], ["Al", 0.5557, 0.6765, 0.3168], ["O", 0.6815, 0.0113, 0.5307], ["O", 0.4658, 0.0867, 0.6763], ["O", 0.1183, 0.1696, 0.6648], ["O", 0.281, 0.4547, 0.2482], ["Al", 0.4531, 0.8108, 0.42], ["Al", 0.1776, 0.1546, 0.7349], ["O", 0.5577, 0.8276, 0.6111], ["O", 0.9692, 0.3006, 0.2927], ["O", 0.1874, 0.388, 0.501], ["O", 0.2759, 0.0112, 0.546], ["O", 0.3395, 0.7203, 0.5636], ["O", 0.5821, 0.9203, 0.7057], ["O", 0.0447, 0.214, 0.2251], ["O", 0.0097, 0.012, 0.556], ["O", 0.9659, 0.5029, 0.6101], ["O", 0.4487, 0.5518, 0.5532], ["O", 0.7325, 0.7734, 0.34], ["O", 0.704, 0.1731, 0.4414], ["O", 0.166, 0.1587, 0.4645], ["Al", 0.802, 0.3085, 0.2957], ["Al", 0.7864, 0.2576, 0.6861], ["Al", 0.3574, 0.5277, 0.3879], ["O", 0.3489, 0.2386, 0.7008], ["O", 0.3577, 0.7259, 0.8374], ["Ta", 0.4012, 0.6152, 0.61], ["O", 0.2003, 0.7585, 0.7454], ["Al", 0.6275, 0.0271, 0.762], ["Al", 0.7362, 0.0473, 0.4645], ["O", 0.4757, 0.9604, 0.7991], ["Al", 0.5464, 0.9942, 0.6502], ["Al", 0.3525, 0.3947, 0.5149], ["O", 0.7801, 0.6644, 0.2553], ["O", 0.9496, 0.9245, 0.8341], ["Al", 0.1595, 0.5133, 0.47], ["Al", 0.1972, 0.2986, 0.8223], ["O", 0.7127, 0.9776, 0.8123], ["O", 0.165, 0.049, 0.3838], ["Al", 0.6878, 0.4872, 0.243], ["O", 0.1887, 0.4322, 0.3643], ["Ta", 0.0608, 0.1821, 0.5247], ["O", 0.3037, 0.0054, 0.2922], ["O", 0.208, 0.8903, 0.8406], ["O", 0.7872, 0.4077, 0.2474], ["Al", 0.0986, 0.3946, 0.2402], ["Al", 0.0095, 0.3455, 0.3696], ["Al", 0.5403, 0.8756, 0.845], ["O", 0.5753, 0.4311, 0.7251], ["O", 0.6481, 0.8903, 0.4303], ["O", 0.9423, 0.2482, 0.5648], ["O", 0.4215, 0.143, 0.4597], ["Al", 0.7315, 0.7965, 0.4093], ["O", 0.1891, 0.9823, 0.6365], ["O", 0.9833, 0.1078, 0.7507], ["O", 0.2455, 0.3564, 0.7554], ["Ta", 0.4618, 0.0775, 0.335], ["O", 0.1284, 0.963, 0.7396], ["O", 0.0108, 0.2139, 0.8428], ["O", 0.7188, 0.5315, 0.593], ["O", 0.9431, 0.6444, 0.433], ["Al", 0.0219, 0.3799, 0.6169], ["Ta", 0.1247, 0.8171, 0.6926], ["O", 0.4819, 0.5932, 0.7806], ["H", 0.5792, 0.713, 0.226], ["H", 0.0956, 0.1843, 0.203], ["H", 0.9678, 0.4975, 0.222], ["H", 0.3549, 0.5555, 0.2445], ["H", 0.6578, 0.7455, 0.8723], ["H", 0.4462, 0.0017, 0.884], ["H", 0.4629, 0.9194, 0.9304], ["H", 0.9936, 0.2404, 0.8765]]}, "structure_after_r2scan": {"lattice_angstrom": [[11.0, 0.0, 0.0], [-5.5, 9.526, 0.0], [0.0, 0.0, 25.598]], "sites_fractional": [["Mo", 0.1887, 0.6322, 0.0594], ["S", 0.8555, 0.3, 0.9984], ["S", 0.8583, 0.2997, 0.1206], ["Mo", 0.3568, 0.967, 0.0599], ["S", 0.0222, 0.6315, 0.998], ["S", 0.0238, 0.636, 0.1199], ["Mo", 0.1914, 0.1331, 0.0576], ["S", 0.8553, 0.7978, 0.9973], ["S", 0.8582, 0.8013, 0.1199], ["Mo", 0.3564, 0.4658, 0.0591], ["S", 0.0234, 0.1328, 0.9968], ["S", 0.0234, 0.1305, 0.1171], ["Mo", 0.5236, 0.7995, 0.0599], ["S", 0.1902, 0.4667, 0.9978], ["S", 0.1894, 0.465, 0.1196], ["Mo", 0.5232, 0.3006, 0.0609], ["S", 0.1919, 0.9661, 0.9973], ["S", 0.1891, 0.9669, 0.1198], ["Mo", 0.6904, 0.6336, 0.0598], ["S", 0.3597, 0.3014, 0.9979], ["S", 0.3537, 0.2984, 0.1206], ["Mo", 0.856, 0.9649, 0.058], ["S", 0.5237, 0.633, 0.9988], ["S", 0.5228, 0.6324, 0.1207], ["Mo", 0.6903, 0.1334, 0.0599], ["S", 0.3567, 0.7996, 0.9993], ["S", 0.3558, 0.7989, 0.1207], ["Mo", 0.8571, 0.4669, 0.0601], ["S", 0.5238, 0.136, 0.9999], ["S", 0.5234, 0.1329, 0.1214], ["Mo", 0.0234, 0.8001, 0.0582], ["S", 0.6896, 0.4662, 0.9995], ["S", 0.691, 0.4685, 0.1219], ["Mo", 0.0232, 0.2996, 0.0584], ["S", 0.6893, 0.9664, 0.9985], ["S", 0.6916, 0.9661, 0.1205], ["O", 0.8238, 0.9493, 0.6645], ["O", 0.2916, 0.4367, 0.8647], ["O", 0.3408, 0.4426, 0.6508], ["O", 0.9144, 0.8957, 0.4206], ["O", 0.1569, 0.8667, 0.456], ["Al", 0.8339, 0.5419, 0.6388], ["O", 0.6887, 0.4088, 0.4396], ["O", 0.0245, 0.8191, 0.3346], ["O", 0.5252, 0.658, 0.6766], ["O", 0.6387, 0.1576, 0.3039], ["Al", 0.5759, 0.4776, 0.4508], ["Al", 0.1136, 0.966, 0.8133], ["Al", 0.1538, 0.02, 0.3133], ["Al", 0.4919, 0.8872, 0.5471], ["Al", 0.8977, 0.0405, 0.8102], ["Ta", 0.429, 0.4766, 0.723], ["O", 0.2084, 0.7643, 0.6403], ["Al", 0.8749, 0.8031, 0.2994], ["O", 0.2132, 0.2123, 0.2979], ["Al", 0.6505, 0.8368, 0.6695], ["O", 0.4403, 0.2239, 0.3655], ["O", 0.7264, 0.2014, 0.7469], ["Al", 0.1039, 0.9372, 0.5742], ["O", 0.0987, 0.6, 0.5134], ["O", 0.7126, 0.1395, 0.633], ["O", 0.8663, 0.3992, 0.3551], ["Al", 0.8639, 0.4658, 0.4168], ["Al", 0.6066, 0.2408, 0.4708], ["Al", 0.0209, 0.0832, 0.4166], ["O", 0.9824, 0.9877, 0.2855], ["Al", 0.3219, 0.9799, 0.4852], ["Al", 0.2792, 0.265, 0.6347], ["Al", 0.3179, 0.2047, 0.4185], ["O", 0.7191, 0.3714, 0.6686], ["O", 0.0661, 0.522, 0.2136], ["O", 0.4533, 0.2653, 0.6129], ["O", 0.037, 0.7621, 0.5568], ["O", 0.5165, 0.7098, 0.2527], ["O", 0.389, 0.3992, 0.4333], ["Al", 0.2917, 0.8304, 0.8049], ["Al", 0.4036, 0.5984, 0.8404], ["O", 0.4651, 0.7188, 0.3646], ["Al", 0.3687, 0.3754, 0.2837], ["Al", 0.0344, 0.8348, 0.4031], ["O", 0.5118, 0.3933, 0.5129], ["O", 0.5652, 0.7379, 0.8738], ["O", 0.4726, 0.0049, 0.5878], ["O", 0.9816, 0.1691, 0.3659], ["O", 0.4542, 0.5018, 0.3338], ["Al", 0.3657, 0.0682, 0.61], ["Al", 0.9459, 0.1153, 0.6838], ["O", 0.5186, 0.9715, 0.9013], ["O", 0.9174, 0.1155, 0.4678], ["Al", 0.5972, 0.3796, 0.5689], ["O", 0.5096, 0.3939, 0.2469], ["O", 0.2086, 0.1535, 0.8081], ["O", 0.6629, 0.2703, 0.5396], ["Al", 0.5257, 0.2805, 0.6861], ["O", 0.2403, 0.2684, 0.5654], ["O", 0.4285, 0.9011, 0.4828], ["Al", 0.1426, 0.6552, 0.5832], ["O", 0.646, 0.6478, 0.4401], ["O", 0.1887, 0.5159, 0.6076], ["O", 0.9397, 0.6888, 0.6798], ["O", 0.3229, 0.6325, 0.4414], ["Al", 0.7428, 0.1736, 0.5663], ["Al", 0.0393, 0.7108, 0.4922], ["O", 0.999, 0.4245, 0.4337], ["O", 0.9522, 0.2864, 0.6735], ["Al", 0.0269, 0.1666, 0.2959], ["O", 0.422, 0.9406, 0.3815], ["Al", 0.5545, 0.6841, 0.3162], ["O", 0.6781, 0.0169, 0.5304], ["O", 0.4636, 0.0933, 0.6761], ["O", 0.1154, 0.1716, 0.6647], ["O", 0.2824, 0.4602, 0.2474], ["Al", 0.4507, 0.8168, 0.4196], ["Al", 0.1747, 0.1583, 0.7349], ["O", 0.5523, 0.8351, 0.6119], ["O", 0.9681, 0.3064, 0.2923], ["O", 0.1862, 0.3942, 0.5009], ["O", 0.2741, 0.0204, 0.5457], ["O", 0.3356, 0.727, 0.5629], ["O", 0.5789, 0.9258, 0.7058], ["O", 0.0449, 0.2217, 0.2246], ["O", 0.0088, 0.019, 0.5563], ["O", 0.9615, 0.5082, 0.6096], ["O", 0.447, 0.56, 0.5543], ["O", 0.7311, 0.7802, 0.3396], ["O", 0.7026, 0.1789, 0.4408], ["O", 0.1638, 0.1648, 0.4643], ["Al", 0.8005, 0.3131, 0.2952], ["Al", 0.784, 0.2622, 0.6864], ["Al", 0.3559, 0.5347, 0.3868], ["O", 0.347, 0.2465, 0.7006], ["O", 0.3556, 0.7292, 0.8384], ["Ta", 0.3951, 0.6219, 0.6104], ["O", 0.2025, 0.7647, 0.7458], ["Al", 0.6256, 0.0314, 0.7626], ["Al", 0.7337, 0.0525, 0.4642], ["O", 0.4755, 0.9645, 0.8007], ["Al", 0.5426, 0.9987, 0.6498], ["Al", 0.351, 0.403, 0.5162], ["O", 0.78, 0.6698, 0.2551], ["O", 0.9453, 0.9239, 0.8325], ["Al", 0.1582, 0.5193, 0.4696], ["Al", 0.1942, 0.3007, 0.8231], ["O", 0.7109, 0.9792, 0.8119], ["O", 0.1631, 0.0549, 0.3836], ["Al", 0.6879, 0.4922, 0.2444], ["O", 0.1879, 0.4416, 0.3624], ["Ta", 0.0584, 0.1882, 0.5243], ["O", 0.3024, 0.0111, 0.2918], ["O", 0.2041, 0.8926, 0.8409], ["O", 0.788, 0.4137, 0.2469], ["Al", 0.1001, 0.4016, 0.2406], ["Al", 0.0089, 0.3523, 0.3689], ["Al", 0.54, 0.8758, 0.8445], ["O", 0.5733, 0.4383, 0.7245], ["O", 0.6456, 0.8956, 0.4301], ["O", 0.9382, 0.2536, 0.564], ["O", 0.4202, 0.1506, 0.4597], ["Al", 0.7297, 0.8026, 0.4089], ["O", 0.1887, 0.9856, 0.6365], ["O", 0.9802, 0.1102, 0.7501], ["O", 0.2416, 0.3585, 0.7562], ["Ta", 0.4602, 0.0826, 0.3345], ["O", 0.1287, 0.9681, 0.7393], ["O", 0.0078, 0.2134, 0.8432], ["O", 0.7158, 0.5375, 0.5941], ["O", 0.942, 0.65, 0.4324], ["Al", 0.0174, 0.3851, 0.6162], ["Ta", 0.1259, 0.8214, 0.6927], ["O", 0.4764, 0.5984, 0.7799], ["H", 0.5809, 0.7204, 0.2254], ["H", 0.0974, 0.193, 0.2029], ["H", 0.9741, 0.5096, 0.2218], ["H", 0.3554, 0.5609, 0.2433], ["H", 0.6553, 0.7434, 0.8702], ["H", 0.4654, 0.0145, 0.8884], ["H", 0.464, 0.911, 0.9306], ["H", 0.9806, 0.2531, 0.8712]]}, "definitions": "The barrier for holes is the channel's valence edge less the insulator's, and that for electrons is the insulator's conduction edge less the channel's. By our own rule, the glass's valence edge passes over one filled level for every 20 anions, which in oxides usually puts it 0.2 to 0.7 eV under the highest, and with nitrogen can put it further. Its conduction edge passes over up to as many empty levels that are spread over fewer than ten atoms.", "run_times": ["r²SCAN and HSE06 on the channel in our DFT code, 2 runs (3 to 12 atoms): 8 to 30 s each on 16 vCPUs (AMD EPYC, Intel Xeon).", "melt, quench and vibrations of the glass with PET-MAD, 6 runs (120 atoms): 1,662 to 2,682 s each on 4 vCPUs (AMD EPYC).", "r²SCAN relaxation of the glass in our DFT code, 6 runs (120 atoms): 97 to 299 s each on 16 vCPUs (AMD EPYC, Intel Xeon).", "levels of the glass in our DFT code, once with HSE06 and twice with dielectric-dependent PBE0, 6 runs (120 atoms): 149 to 371 s each on 16 vCPUs (AMD EPYC, Intel Xeon).", "melt and quench of the film with PET-MAD, 16 runs (142 atoms): 1,902 to 4,614 s each on 4 vCPUs (AMD EPYC).", "relaxation of the sheet on the film with PET-MAD and D3, 16 runs (178 atoms): 431 to 839 s each on 4 vCPUs (AMD EPYC).", "r²SCAN+rVV10 relaxation of the stack in our DFT code, 16 runs (178 atoms): 46 to 203 s each on 16 vCPUs (AMD EPYC, Intel Xeon)."]}